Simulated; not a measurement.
{"formula": "SrCaFe2O5", "space_group": "Pna2_1", "property": "effective masses", "method": {"name": "r²SCAN+U without spin–orbit coupling or phonons, as the bare bands' conductivity masses, averaged over each edge's carriers at 300 K", "program": "The DFT code and BoltzTraP2 26.3.1"}, "notes": ["A carrier's mass is the harmonic mean over directions.", "The distance to the next band is the least at one k-point, among the states within 0.1 eV of the edge.", "The moments are held in their order, which a real crystal may have lost at 300 K. Another order, even of nearly the same energy, can halve or double a heavy mass.", "Values are capped at 50 mₑ. A heavier mass is only rough, and the interpolation's noise can make it far too light.", "These masses can depend strongly on the U, and with the same U two codes differed by a quarter in one of our tests. Real carriers in such a crystal may hop as small polarons, which are left out.", "Coordinates of k are in the reciprocal axes of the conventional cell.", "The remaining notes are on the crystal's structure and ground state.", "In our tests on oxides, the gap in r²SCAN with a U missed measured ones by 0.5 eV on average, and was about as often too wide as too narrow.", "r²SCAN+U can choose the wrong magnetic order, or give one to a crystal that really has none."], "caution": "Some of these results are doubtful; see the notes after them.", "values": {"electron_mass_mₑ": 13, "electron_masses_by_direction_mₑ": {"along a": 7.1, "along c": 13, "along b": "over 50"}, "electron_density_of_states_mass_mₑ": 12, "effective_density_of_conduction_states_at_300_K_per_cm3": 1e+21, "conduction_bottom_at": "zone-boundary point k = (0.5, 0, 0)", "distance_to_the_next_conduction_band_of_its_spin_eV": 0.0, "hole_mass_mₑ": 0.73, "hole_masses_by_direction_mₑ": {"along a": 0.4, "along b": 0.6, "along c": "over 50"}, "hole_density_of_states_mass_mₑ": 2.0, "effective_density_of_valence_states_at_300_K_per_cm3": 6.9e+19, "valence_top_at": "zone-boundary point k = (0, 0.5, 0)", "distance_to_the_next_valence_band_of_its_spin_eV": 0.0}, "structure": {"cell": {"a": 5.48, "b": 5.655, "c": 15.115}, "sites": [["Sr", "4a", 0.0112, 0.017, 0], ["Ca", "4a", 0.0097, 0.0272, 0.2845], ["Fe", "4a", 0.0061, 0.5004, 0.8837], ["Fe", "4a", 0.0493, 0.5694, 0.1438], ["O", "4a", 0.0018, 0.5456, 0.5297], ["O", "4a", 0.0375, 0.5755, 0.7485], ["O", "4a", 0.1079, 0.1298, 0.6491], ["O", "4a", 0.242, 0.2501, 0.3964], ["O", "4a", 0.2452, 0.7474, 0.3733]], "relaxed_in": "r²SCAN+U (U = 2.5 eV on Fe)", "starting_structure": "a calculated one from the Open Quantum Materials Database"}, "ground_state": {"method": "r²SCAN+U", "program": "dft", "energy_above_hull_meV_per_atom": 0, "magnetic_order": "antiferromagnetic"}, "notes_on_the_results": {"notes": ["Electrons, whose edge lies at the zone-boundary point k = (0.5, 0, 0): 7.11 mₑ along a, 12.6 along c and 89 along b, with a harmonic mean of 13.0. Their density-of-states mass, with all bands and valleys, is 11.8 mₑ. At the edge's own wavevector, the next band of its spin lies 0.07 eV higher. Among the states within 0.1 eV of the edge, that vertical distance falls to zero.", "Holes, whose edge lies at the zone-boundary point k = (0, 0.5, 0): 0.40 mₑ along a, 0.60 along b and over 14000 along c, with a harmonic mean of 0.73. Their density-of-states mass, with all bands and valleys, is 1.96 mₑ. Two bands of one spin meet at the edge, to within 5 meV."], "on_the_method": {"known_error": "We have no test on magnets or on bands as narrow as its electrons', whose masses depend strongly on the functional and the U, and whose real carriers often hop as small polarons."}}, "run_times": {"this_property": ["r²SCAN+U single point with band energies, 9 runs (36 atoms, 100 k-points, spin-polarised): from 54 s (bands at 1 k-point) to 4.0 min (bands at 160 k-points) on 16 vCPUs (AMD EPYC), summing to 27 min.", "BoltzTraP2, band interpolation and Boltzmann transport (36 atoms, 32 bands, 683 irreducible k-points): 27 s on 4 vCPUs (Intel Xeon).", "Together these used 7.2 vCPU-hours."]}}